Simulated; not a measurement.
{"formula": "Ag3IrCl2F6", "space_group": "C2/m", "property": "Mössbauer parameters", "of": {"nucleus": "193Ir"}, "method": {"name": "r²SCAN", "program": "dft", "known_error": "These runs use the DFT code's usual PAW data, as the ground state did."}, "notes": ["The hyperfine field rests on the calculated magnetic order, leaves out its orbital and dipolar parts, which can be as large, and isn't given as a value. It has hardly been tested at this nucleus, and may be several times off.", "Spin–orbit coupling is left out, which can move the gradients at and beside Ir. In our tests it moved some heavy elements' by next to nothing, and Bi's in Bi₂Se₃ by over half.", "The gradients are those of the magnetic state, whose order, uneven filling of the orbitals or slight distortion can give a site a gradient or an asymmetry that the structure's symmetry forbids.", "The gradient at Ir depends on how its open d shell is filled, which spin–orbit coupling, left out here, can change. In our tests on four salts of Fe with nearly degenerate d orbitals, the splittings were mostly 1.6 to 3 times too large.", "The remaining notes are on the crystal's structure and ground state.", "Without a U, r²SCAN can turn an insulating oxide or halide with moments into a metal.", "The magnetic orders were compared without spin–orbit coupling, which is strong on Ir, and can change which is lowest.", "r²SCAN can give a metal moments that are too large, or that the real one lacks, and can choose the wrong order."], "values": {"sites": {"Ir": {"isomer_shift_mm_per_s": -1.09, "quadrupole_splitting_mm_per_s": 4.38, "Vzz_1e21_V_per_m2": 26.3, "asymmetry": 0.71, "Vzz_axis": "towards a neighbouring F", "contact_hyperfine_field_T": null}}}, "structure": {"cell": {"a": 13.126, "b": 6.729, "c": 4.565, "beta": 89.23}, "sites": [["Ag", "2a", 0, 0, 0], ["Ag", "4f", 0.25, 0.25, 0.5], ["Ir", "2d", 0, 0.5, 0.5], ["Cl", "4i", 0.1841, 0, 0.1578], ["F", "4i", 0.3827, 0, 0.7432], ["F", "8j", 0.067, 0.2911, 0.7141]], "relaxed_in": "r²SCAN", "starting_structure": "a calculated one from the Alexandria database"}, "ground_state": {"method": "r²SCAN", "program": "dft", "energy_above_hull_meV_per_atom": 0, "magnetic_order": "antiferromagnetic"}, "notes_on_the_results": {"notes": ["The parameters are for atoms at rest. Velocities are for the γ ray of 73 keV. The splitting has the sign of eQVzz, for the ground level's tabulated quadrupole moment Q of +751 mb (Stone, IAEA, INDC(NDS)-0833, 2021).", "At Ir the calculation gives a contact hyperfine field of size 58.3 T.", "By Löwdin's projections in the DFT code, Ir's d orbitals hold 6.57 electrons, and dxy + dx²−y² − (dxz + dyz)/2 − dz² is +0.46, with z along the axis of Vzz. These counts move charge from anions to cations, so they compare only between sites with like neighbours, and to about 0.03 electron. A positive imbalance makes Vzz more positive, but uneven p orbitals, which aren't counted, often outweigh it.", "The isomer shift is against Ir metal, from the density at the nucleus by a straight line that is fitted to the measured shifts of 7 sites. So few sites make the known error itself unsure, and five of them are complex ions, which we calculated in salts of our own choice.", "The remaining notes are on the crystal's structure and ground state.", "Spin–orbit coupling takes the ground state's density of states at the Fermi level from 0.07 to 0.30 per eV per atom."]}, "run_times": {"this_property": ["r²SCAN single point with electric field gradients (24 atoms, 504 k-points, spin-polarised): 4.5 min on 16 vCPUs (Intel Xeon).", "r²SCAN single point with electric field gradients on a coarser k-mesh as a check (24 atoms, 216 k-points, spin-polarised): 2.5 min on 16 vCPUs (Intel Xeon).", "r²SCAN single point (24 atoms, 216 k-points, spin-polarised): 88 s on 16 vCPUs (Intel Xeon).", "Together these used 2.3 vCPU-hours."]}}